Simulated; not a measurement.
{"film": "amorphous Ga₂O₃", "defect": "one H in an oxygen vacancy", "series": "Single H atoms in oxygen vacancies in amorphous Ga₂O₃, from site to site", "method": "Plane-wave PAW DFT in our DFT code, at the one k-point (¼, ¼, ¼) and at the film's own fixed lattice. r²SCAN found the structures, with the middle of a smooth cutoff at 330 eV in the searches and then at 540 eV. HSE06, DD-PBE0 and HISS are single points at those structures, at 510 eV. DD-PBE0 has 1/ε∞ = 0.307 of exact exchange, by the film's calculated ε∞, and HISS is a double range-separated hybrid. An even number of electrons was relaxed without spin, and then tested for a lower magnetic state in r²SCAN, but in the hybrids only at saddles with a narrow gap. \"HSE06, relaxed\" is no single point, but has each structure converged again in HSE06. At each charge DFT relaxed starting structures about the site, and for a full shell that stayed there a learned potential proposed more. The lowest form at the site was taken, which needn't be the lowest in the cell. Where hops were searched, it then settled, step by step, into any lower minimum that it reaches with its electrons kept, either over less than 0.2 eV or, if that minimum is no hop away, by a way no higher than its lowest hop. Values are for the settled form unless they say otherwise. Only forms with the H on metal were searched, and a hydroxyl beside trapped electrons may lie lower. Further electrons count as the defect's if a metal within 4.2 Å of the H has a good share of them, so their trap may be a new bond beside it. Some starts at −1 moved metals or an O by 1 to 3 Å to make room for one, and how fast such a form arises is unknown. The learned potential followed up only the first round of those starts, and only where that gave a new or lower form. A formation energy has the Fermi level at the conduction edge, counts O from ½O₂ and H from ½H₂ at rest, and has Kumagai and Oba's correction for a charge's images. A level (q/q′) is the Fermi level at which those charges tie. Levels are counted from the same method's conduction edge in the perfect cell, with its atoms at rest, so a negative one is in the gap and a positive one in the band. That edge is at Γ, from a 2×2×2 mesh. Electrons that spread over more than a quarter of the atoms are the band's, and give no value. Atoms' shares and charges, lengths and harmonic wavenumbers are r²SCAN's. A free energy adds the ideal gas and three modes for each atom that comes or goes, and no other change in the film's vibrations or edges. To see whether the glass itself had relaxed, each full shell's form was undone, with any missing O put back in the best of up to 25 holes. A form one hop away wasn't, and may include such a gain. It's the end of one of the lowest few hops, and others may end lower. In, Ga and Zn count as bonded to O within 2.65, 2.35 and 2.5 Å, and to H within 2.45, 2.2 and 2.25. A bond to O is broken or made if it passes that by 0.15 Å on both sides. Coordinates are in Å from the O, the vacant site, the H or the middle of two H.", "film's_making": "The film is modelled by 8 cubic, periodic and stoichiometric cells of 180 atoms, with no surface and no hydrogen of their own. A learned potential cooled each from a melt, at 10 K/ps from 1,900 to 700 K, at no pressure. r²SCAN relaxed the cells to zero pressure, though a cube keeps a shear stress of about 1 GPa, and aged them: it put a vacancy (neutral, and +2) or a proton at each O, or a hydride beside each metal atom, relaxed, undid that and relaxed again, and kept any form that was over 0.04 eV lower with no O–O or metal–metal bond. A wider search can still find lower ones. A sputtered or ALD film isn't made so, and its structure may differ.", "known_errors": "At 34 sites r²SCAN's search was repeated with twice the effort and another seed. Of their 60 forms, 49 kept their energy within 0.05 eV. Seven came out lower, by up to 0.4 eV (about 30% of r²SCAN's gap), and four higher, by up to 0.75. Forms in five compositions were relaxed again in cells eight times as large, in r²SCAN at the lower cutoff and with no new search. Some bare vacancies then gave their electrons to the band, and fell by 0.4 to 1.5 eV (30% of r²SCAN's gap or more), so the small cell can hold forms that a film wouldn't. They were all three neutral ones whose filled level lay within 0.3 eV of the conduction edge, three of 13 from there to 0.7, and seven of nine at +1 within 0.6, but none of 13 deeper forms. With electrons kept at the defect, 39 levels moved by 0.05 eV (root mean square; 4% of that gap), and 81 formation energies by 0.06, but 20 others, in which more than five atoms move over 0.5 Å, by 0.18 (15%). At the same structures, 16 r²SCAN levels differed in VASP by 0.04 eV, and 40 formation energies by 0.07 (root mean squares; 3 and 5% of the gap). From each method's conduction edge, 29 levels lay on average 0.57 eV higher in r²SCAN than in the RPA with G₀W₀'s edge, and 0.40 higher in HSE06 (19 and 14% of G₀W₀'s gap). DD-PBE0's and HISS's differed from the RPA's by 2 and 5% of it (root mean squares), though their gaps are 17% wider. Those tests were made before starts that rearrange the film were added at −1. With about twice the starts, that form's energy then stayed within 0.05 eV at 11 of 16 sites, fell at two, by up to 0.7 eV (about half of r²SCAN's gap), and rose at three, by up to 0.5. In cells eight times as large, 20 forms with two electrons trapped beside one H were relaxed again too. Five of the nine whose filled level lay over r²SCAN's conduction edge or within 0.3 eV of it gave them to the band, but none of 11 deeper ones. With their electrons kept, their levels moved by 0.05 eV (root mean square; 3% of r²SCAN's gap). ", "lab_check": "We found no measured thermodynamic level or formation energy of this defect in an amorphous film, so those and their trends with composition are unchecked. In crystalline ZnO, r²SCAN makes H on an O site a shallow donor, as is observed. Five of hydrogen's harmonic wavenumbers in crystalline ZnO and In₂O₃ were 5.3% from measured ones in r²SCAN (root mean square, with the stretches' anharmonicity taken out), which just misses our bar of 5%. This defect's two were 8% low and 5% high. HSE06's gap of amorphous InGaZnO₄ is 21% under measured ones, and DD-PBE0's and HISS's are 8 to 9% over.", "cell": {"atoms": "Ga72 O108", "side_Å": 12.96, "film's_density_g/cm³": 5.26}, "site": "cell 8, site 83 (Ga3), an O that was chosen at random, apart from its cell's others", "that_O_in_the_perfect_film": {"its_metals_(and_how_many_O_each_has)": "Ga at 1.82 Å (4 O), Ga at 1.91 Å (5 O), Ga at 1.95 Å (5 O)", "Bader_charge_e": -1.34, "electron's_potential_energy_over_the_mean_at_O_eV": 0.39, "atoms_within_3.5_Å_xyz": "O 0.00 0.00 0.00; Ga 0.79 0.12 -1.64; Ga 0.74 0.84 1.54; Ga -0.95 -1.48 0.84; O -0.28 -0.62 2.35; O 0.21 -2.75 0.10; O -0.41 2.32 1.49; O 2.12 -1.16 -1.44; O 2.59 0.77 0.88; O -2.71 -0.94 0.41; O -0.48 -0.57 -2.83; O 0.39 1.77 -2.36; Ga 2.03 -2.41 -0.07"}, "cell's_gap_eV": {"r²SCAN": 2.52, "HSE06": 3.67, "DD-PBE0": 4.97, "HISS": 4.71, "HSE06, relaxed": 3.71}, "calculated_static_permittivity_in_the_correction": 11.1, "charges": [{"charge": "+1", "starting_structures": "28", "hydrogen_is": "H on metal", "hydrogen": [{"nearest_O_Å": 2.573, "its_metals": "Ga at 1.78 Å (4 O), Ga at 1.78 Å (4 O)", "Bader_charge_e": -0.5}], "from_the_chosen_site_Å": 0.56, "film's_change": {"furthest_move": "O by 0.62 Å", "move_over_0.5_Å": "1 O and 1 Ga", "bonds_broken": "1 Ga–O", "bonds_made": "2 Ga–O"}, "atoms_within_3.5_Å_xyz": "H 0.00 0.00 0.00; Ga 0.41 0.54 1.64; Ga 0.61 -0.07 -1.67; O 1.79 -1.43 -1.16; O -0.67 -0.92 2.32; O 2.27 0.45 1.17; O -0.82 1.95 1.62; O -0.08 1.59 -2.18; Ga -1.53 -2.05 1.14; O -0.92 -0.77 -2.56; O -0.22 -2.99 0.22; Ga 1.62 -2.67 0.19; O 2.38 1.51 -1.50; O -3.07 -1.22 0.57", "H's_wavenumbers_cm⁻¹": [1468, 896, 776], "formation_energy_eV": {"r²SCAN": 3.95, "HSE06": 4.23, "DD-PBE0": 4.93, "HISS": 5.2, "HSE06, relaxed": 4.25}, "of_which_the_images'_correction_in_r²SCAN_eV": 0.1, "to_add_for_a_free_energy_eV": {"for its O, against 0.2 bar of O₂": {"100 °C": -0.4}, "for its H, against 0.05 bar of H₂": {"100 °C": 0.31}, "note": "Those two gases can't be in equilibrium together. In H₂, water sets a far lower potential for O, which wasn't calculated."}}, {"charge": "0", "starting_structures": "10, of which 10 gave electrons to the conduction band", "no_form": "r²SCAN found none here, and the hybrids weren't tried."}, {"charge": "−1", "starting_structures": "60, of which 20 gave electrons to the conduction band, 1 trapped their charge elsewhere in the film and 7 went to another place or bonding", "hydrogen_is": "H on metal", "hydrogen": [{"nearest_O_Å": 2.382, "its_metals": "Ga at 1.57 Å (4 O)", "Bader_charge_e": -0.46}], "trapped_electrons": {"of_the_highest_filled_level": "Ga with 3 O has 18% (and gains 0.63 e), Ga with 3 O has 17% (and gains 0.64 e)", "closest_of_those_metals": "Ga–Ga at 2.42 Å, against 3.26 in the perfect film"}, "from_the_chosen_site_Å": 2.05, "film's_change": {"furthest_move": "O by 0.66 Å", "move_over_0.5_Å": "1 O and 1 Ga", "bonds_broken": "1 Ga–O"}, "atoms_within_3.5_Å_xyz": "H 0.00 0.00 0.00; Ga -0.16 -0.09 1.56; Ga -0.25 -0.51 -2.24; O 0.52 1.14 -2.03; O -1.91 0.75 1.30; O 1.42 -1.33 1.50; Ga 1.57 1.80 -0.59; O -2.03 -0.14 -1.62; Ga -2.41 1.27 -0.42; O 0.63 -2.06 -1.73; O 2.91 0.43 -0.51; O -0.82 -1.65 2.43; O 0.62 1.11 2.82; Ga 0.32 -2.81 1.34; Ga 3.04 -0.82 0.87; O -1.07 -3.19 0.17; Ga 1.56 2.46 1.74", "H's_wavenumbers_cm⁻¹": [1913, 914, 550], "trapped_electrons'_Kohn–Sham_level_eV": {"r²SCAN": -1.43, "HSE06": -2.22, "DD-PBE0": -3.38, "HISS": -2.93, "HSE06, relaxed": -2.21}, "formation_energy_eV": {"r²SCAN": 4.69, "HSE06": 4.33, "DD-PBE0": 3.92, "HISS": 4.35, "HSE06, relaxed": 4.3}, "of_which_the_images'_correction_in_r²SCAN_eV": 0.11, "to_add_for_a_free_energy_eV": {"for its O, against 0.2 bar of O₂": {"100 °C": -0.4}, "for its H, against 0.05 bar of H₂": {"100 °C": 0.32}, "note": "Those two gases can't be in equilibrium together. In H₂, water sets a far lower potential for O, which wasn't calculated."}}], "level_(+1/−1)_from_the_conduction_edge_eV": {"r²SCAN": 0.37, "HSE06": 0.05, "DD-PBE0": -0.5, "HISS": -0.43, "HSE06, relaxed": 0.02}, "stable_charge_at_the_conduction_edge,_before_any_hop": {"r²SCAN": "+1", "HSE06": "+1", "DD-PBE0": "−1", "HISS": "−1", "HSE06, relaxed": "+1"}, "those_methods_agree_on_it": false, "formation_energy_of_this_site's_vacancy_with_no_H,_before_any_settling_elsewhere,_by_charge_eV": {"+2": {"r²SCAN": 4.37, "HSE06": 4.87, "DD-PBE0": 6.14, "HISS": 6.31, "HSE06, relaxed": 4.91}, "0": {"r²SCAN": 4.02, "HSE06": 3.89, "DD-PBE0": 4.05, "HISS": 4.36, "HSE06, relaxed": 3.89}}, "energy_of_filling_it_from_H₂,_for_each_H,_with_electrons_at_the_conduction_edge_eV": {"from charge 0 to +1": {"r²SCAN": -0.07, "HSE06": 0.34, "DD-PBE0": 0.88, "HISS": 0.83, "HSE06, relaxed": 0.36}, "from charge +2 to +1": {"r²SCAN": -0.42, "HSE06": -0.63, "DD-PBE0": -1.21, "HISS": -1.11, "HSE06, relaxed": -0.66}}, "repeats": [{"method": "Exact exchange with RPA correlation in our DFT code, on r²SCAN's orbitals, with a screening cutoff of 200 eV and at the same k-point and structures. The program warns of so coarse a mesh, but in one InGaZnO₄ cell a 2×2×2 one moved a level and two barriers by under 0.01 eV (about 1% of a barrier). The gap and the edge are G₀W₀'s, on r²SCAN, with a 2×2×2 mesh and a screening cutoff of 100 eV, and the images' correction is r²SCAN's.", "cell's_gap_eV": 4.44, "level_(+1/−1)_from_the_conduction_edge_eV": -0.4}], "note_on_the_runs": "A run of rough relaxations has up to four, with the time of all and the steps of the longest.", "run_times": ["rough r²SCAN relaxations of a search, in our DFT code, 15 runs (180 atoms): 46 to 461 s each on 8 vCPUs (AMD EPYC).", "relaxations with a learned potential, and not DFT, 2 runs (180 atoms): 4 to 9 s each on one shared H100.", "rough r²SCAN relaxations of a search, in our DFT code, 23 runs (180 atoms): 110 to 1,668 s each on 4 vCPUs (AMD EPYC, Intel Xeon).", "r²SCAN relaxation and single point, in our DFT code, 4 runs (180 atoms): 262 to 354 s each on 8 vCPUs (AMD EPYC, Intel Xeon).", "single points in HSE06, DD-PBE0, HISS, with the search for lower states, in our DFT code, 2 runs (180 atoms): 50 to 63 s each on one H200.", "HSE06 relaxation and single point, in our DFT code, 2 runs (180 atoms): 20 to 30 s each on one H200.", "r²SCAN force constants by finite differences, in our DFT code, 3 runs (180 atoms): 251 to 331 s each on 8 vCPUs (AMD EPYC, Intel Xeon).", "single points in HSE06, DD-PBE0, HISS, with the search for lower states, in our DFT code (180 atoms): 62 s on one H100.", "HSE06 relaxation and single point, in our DFT code (180 atoms): 21 s on one H100.", "the molecule O₂ in each method, in our DFT code (2 atoms): 46 s on one H200.", "the molecule H₂ in each method, in our DFT code (2 atoms): 47 s on one H200.", "single point with r²SCAN, then GW, in our DFT code (180 atoms): 41 s on one H200.", "single point with r²SCAN, then the RPA, in our DFT code (180 atoms): 87 s on one H200.", "single point with r²SCAN, then the RPA, in our DFT code (180 atoms): 95 s on one H100.", "single points in r²SCAN, HSE06, DD-PBE0, HISS, with the search for lower states, in our DFT code (180 atoms): 123 s on one H200.", "single points in HSE06, with the search for lower states, in our DFT code (180 atoms): 40 s on one H200."]}